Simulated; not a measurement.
{"formula": "Ba3SrSb2O9", "space_group": "P-1", "property": "refractive index and optical absorption", "method": {"name": "r²SCAN by independent particles, moved to HSE06's gap, without excitons, local fields, phonons or spin–orbit coupling", "program": "dft", "known_error": "In our tests on 54 crystals with direct gaps over 1.2 eV, it missed the refractive index measured below the gap by 3% on average, while Abbe numbers were about a quarter too high, and absorption near the edge was often only half the measured."}, "notes": ["If p, d or f levels of Sb form a band edge, spin–orbit coupling mixes them, which can brighten a weak or forbidden transition, though not one that parity forbids.", "The remaining notes are on the crystal's structure and ground state.", "The gap in r²SCAN is typically 20 to 30% too narrow, by our tests."], "structure": {"cell": {"a": 6.114, "b": 6.118, "c": 15.173, "alpha": 90.17, "beta": 91.99, "gamma": 119.79}, "sites": [["Ba", "2i", 0.0115, 1.005, 0.2498], ["Ba", "2i", 0.3087, 0.6465, 0.9067], ["Ba", "2i", 0.3567, 0.6781, 0.5976], ["Sr", "1a", 0, 0, 0], ["Sr", "1b", 0, 0, 0.5], ["Sb", "2i", 0.3087, 0.6493, 0.344], ["Sb", "2i", 0.3591, 0.6874, 0.1562], ["O", "2i", 0.0542, 0.5641, 0.2346], ["O", "2i", 0.0815, 0.327, 0.3939], ["O", "2i", 0.1761, 0.8421, 0.3981], ["O", "2i", 0.1774, 0.3999, 0.0767], ["O", "2i", 0.2756, 0.908, 0.0906], ["O", "2i", 0.3131, 0.1996, 0.891], ["O", "2i", 0.4151, 0.2602, 0.5713], ["O", "2i", 0.4378, 0.486, 0.2544], ["O", "2i", 0.5151, 0.9468, 0.2612]], "relaxed_in": "r²SCAN", "starting_structure": "a measured one from the Crystallography Open Database"}, "values": {"refractive_index_at_long_wavelengths": 1.86, "electronic_permittivity": 3.44, "refractive_index_at_589_nm": 1.88, "refractive_index_at_589_nm_by_polarisation": {"at 47° from b": 1.88, "at 4° from a": 1.88, "at 39° from c": 1.89}, "birefringence_at_long_wavelengths": 0.013, "birefringence_at_589_nm": 0.014, "abbe_number": 45, "onset_of_direct_absorption_at_1_per_μm_eV": 5.61, "onset_above_band_gap_eV": 0.48, "onset_of_direct_absorption_at_10_per_μm_eV": 6.14, "direct_absorption_at_589_nm_per_μm": 0, "efficiency_of_an_ideal_solar_cell_0.5_μm_thick_by_direct_absorption_percent": 0.0}, "ground_state": {"method": "r²SCAN", "program": "dft", "energy_above_hull_meV_per_atom": 0, "magnetic_order": "none"}, "notes_on_the_results": {"notes": ["Every transition is moved up by 1.00 eV, which makes the least direct gap 5.24 eV, as in HSE06. The band gap in HSE06 is 5.13 eV, and without phonons nothing is absorbed between the two.", "The transition across r²SCAN's least direct gap, at Γ, is forbidden or nearly so: its Kane energy 2|p|²/m is under 0.01 eV. The first transition at that point whose mean Kane energy is 1 eV or more lies 0.36 eV higher.", "Direct absorption that is under 1 per μm, but can still matter in a thick piece, begins at the least direct gap of 5.24 eV.", "The polarisations' onsets lie close together: their spread, from where one reaches 1 per μm to where all do, is 0.07 eV.", "Up to 12 eV, the mean ε₂, smoothed, has peaks of 3.0 at 7.0 eV, 5.3 at 9.3 eV and 4.5 at 10.5 eV.", "The onsets share the error of HSE06's gap. In our tests on crystals other than halides to which it gave 4 to 6 eV, HSE06 missed 14 measured band gaps by 0.4 eV on average, nearly always too narrow, and 28 edges of absorption by as much, either way."]}, "run_times": {"this_property": ["HSE06 single point with band energies (30 atoms, 12 k-points, bands at 4 k-points): 42 s on 16 vCPUs (AMD EPYC).", "r²SCAN single point with independent-particle optics, 2 runs (30 atoms, 40 k-points): 19 s (1 k-point for the optics, 96 empty bands) and 11 min (140 empty bands) on 16 vCPUs (AMD EPYC).", "Together these used 3.1 vCPU-hours."]}}